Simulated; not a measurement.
{"material": "amorphous Zn₄₆Ga₂₃In₁₇W₁₄ oxide", "nominal_atomic_percent": {"Ga": 9.27, "In": 6.85, "O": 59.68, "W": 5.65, "Zn": 18.55}, "how_its_cells_were_made": "The learned potential PET-MAD-S 1.6 cooled 6 melts of about 100 atoms (starting temperature 2900 to 3500 K) at 63 to 78 K/ps, with its pressure corrected to DFT's, to 45% of their starting temperature, and then to 300 K in a few ps. VASP, in r²SCAN+rVV10 without spin, then relaxed each glass's atoms and volume at 0 K. Springs kept the hot anions from pairing. So fast a quench leaves more disorder than a real glass has, and the composition may really crystallise or unmix.", "cell": "Number 5 of 6. One cell's values scatter about the glass's.", "atoms_in_the_cell": {"Ga": 9, "In": 7, "O": 57, "W": 5, "Zn": 18}, "structure": {"method": "A learned potential's quench, last relaxed in r²SCAN+rVV10 by our DFT code.", "cubic_cell_side_angstrom": 10.737, "positions_angstrom": {"Ga": [[1.94, 6.82, 5.48], [7.74, 7.5, 6.16], [7.66, 7.72, 0.54], [8.06, 4.44, 6.71], [6.03, 0.92, 10.25], [6.89, 10.41, 5.93], [4.77, 8.48, 10.05], [8.68, 8.77, 3.6], [10.31, 6.62, 7.99]], "In": [[4.2, 0.8, 8.01], [3.62, 10.06, 4.9], [3.46, 5.74, 9.77], [5.22, 5.56, 4.61], [0.84, 1.44, 7.01], [5.71, 2.45, 5.29], [6.23, 10.46, 2.6]], "O": [[2.47, 8.52, 5.87], [0.88, 5.97, 4.17], [0.57, 7.27, 1.71], [6.5, 7.93, 9.48], [2.32, 0.11, 7.58], [4.71, 6.76, 0.44], [9.7, 0.02, 0.31], [5.76, 6.4, 2.75], [4.93, 2.14, 9.46], [1.95, 5.27, 0.51], [3.22, 6.97, 3.1], [8.46, 6.25, 7.4], [3.6, 8.79, 0.96], [1.32, 2.68, 10.64], [8.63, 7.73, 2.13], [4.24, 4.11, 0.58], [9.0, 2.83, 0.38], [7.58, 5.88, 0.21], [6.66, 3.81, 2.11], [10.55, 0.86, 5.25], [0.55, 1.46, 2.41], [3.51, 5.81, 5.9], [7.8, 9.17, 6.92], [7.4, 1.43, 6.04], [4.82, 9.04, 3.5], [9.47, 4.73, 2.48], [3.56, 7.74, 8.73], [5.24, 5.46, 8.54], [10.36, 2.63, 8.17], [1.6, 3.21, 5.92], [2.0, 9.76, 3.15], [8.97, 8.46, 10.0], [3.42, 1.77, 1.52], [4.41, 2.66, 6.88], [7.43, 9.94, 4.19], [8.97, 7.41, 4.8], [0.78, 6.06, 6.76], [10.28, 10.73, 8.32], [9.33, 3.81, 5.6], [0.36, 8.19, 8.5], [6.23, 8.77, 1.31], [1.3, 9.64, 10.45], [4.46, 3.64, 3.95], [7.52, 3.75, 8.32], [7.5, 0.64, 9.17], [2.03, 3.76, 2.65], [5.97, 7.15, 5.86], [8.61, 2.1, 3.15], [6.61, 4.34, 5.58], [5.15, 1.02, 3.85], [10.29, 5.49, 9.43], [5.08, 10.44, 6.38], [2.5, 4.32, 8.67], [4.97, 10.25, 9.57], [6.35, 1.25, 1.26], [2.3, 0.94, 4.68], [10.15, 9.83, 3.35]], "W": [[4.56, 7.75, 2.2], [2.66, 3.29, 1.01], [10.38, 9.68, 9.74], [8.42, 3.4, 1.98], [0.74, 0.26, 3.68]], "Zn": [[0.18, 6.28, 0.2], [1.79, 5.81, 2.44], [5.12, 2.44, 2.38], [0.29, 4.59, 5.51], [7.43, 9.48, 8.8], [8.98, 1.99, 5.09], [10.59, 1.63, 0.56], [9.94, 6.54, 3.14], [3.05, 4.14, 6.88], [0.68, 3.94, 9.07], [4.67, 6.92, 7.27], [2.1, 8.87, 7.82], [8.61, 2.12, 8.74], [2.7, 2.86, 4.34], [7.11, 5.92, 9.08], [5.92, 5.27, 1.02], [1.67, 8.85, 1.44], [5.55, 3.55, 8.35]]}}, "density": {"method": "The volume that VASP's r²SCAN+rVV10 gave after the learned potential's quench.", "known_error": "It was 4% from the measured density (root mean square) in 45 oxide glasses and dense films.", "g_per_cm3": 5.96}, "thermal_conductivity": {"method": "Calculated by the harmonic theory of Allen and Feldman, in r²SCAN+rVV10 without spin, by our plane-wave PAW DFT code. That relaxed the cell's atoms again at its volume, to 0.003 eV/Å, and found its force constants by perturbation theory, at 500 eV and Γ. They were interpolated to 4×4×4 wavevectors, with the long-ranged forces of the Born charges. A mode's diffusivity sums its couplings to the others by the heat flux, and we gave that sum's delta function a Gaussian's standard deviation of 1 meV, which is four spacings of the lower half of the modes. The modes have Bose–Einstein statistics, and the structure is frozen at every temperature. Anharmonicity, the long free paths of sound waves, any electrons' heat and a film's interfaces are left out.", "known_error": "It usually reads low, and it failed its check on films. For about 55 bulk oxide glasses at room temperature, it gave a median 0.8 of the measured value, and 0.65 to 1.1 for eight in ten. About a quarter of those were measured as diffusivities, which we multiplied by our own heat capacities. For 19 oxide and nitride films the median was 0.8 too, but that range was 0.5 to 1.6, and it predicted the changes between one laboratory's films no better than assuming none. In–Zn and In–Ga–Zn oxides read 0.45 to 0.75, and no oxide of Hf or Zr could be checked. Other temperatures are nearly unchecked, and the cold values can be much lower still, as Si₃N₄'s was at 100 K.", "at_300_k_w_per_m_k": 0.661, "along_x_y_and_z_at_300_k_w_per_m_k": [0.662, 0.68, 0.64], "by_temperature_w_per_m_k": {"100 K": 0.405, "150 K": 0.511, "200 K": 0.581, "250 K": 0.628, "300 K": 0.661, "400 K": 0.701, "500 K": 0.724, "600 K": 0.737}}, "dielectric_response": {"method": "Perturbation theory in r²SCAN+rVV10 by our DFT code, on a shifted 2×2×2 mesh, with the ions' part from the harmonic modes at Γ. One soft mode can dominate that part in a cell.", "known_error": "These weren't themselves checked against measurements. In 356 oxide cells both constants were a median 2% above those of a method in VASP, whose static constant erred by about 25% against measured oxides. That one was 1.6 to 1.8 times too high for five of nine films with much La or Zr, and only 0.4 to 0.6 of the four highest measured constants, those of Nb₂O₅, SrTa₂O₆, LaLuO₃ and a bismuth borate.", "electronic_dielectric_constant": 3.93, "static_dielectric_constant": 12.5, "mean_born_charges_e": {"Ga": 2.93, "In": 3.21, "O": -2.0, "W": 5.21, "Zn": 2.18}}, "run_times": ["r²SCAN+rVV10 relaxation, perturbation theory with a field and Allen–Feldman sums in our DFT code (96 atoms): 653 s on 16 vCPUs (AMD EPYC)."]}